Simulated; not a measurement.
{"pair": "C–Pd", "atomic_numbers": [6, 46], "series": ["Short-range repulsion between C and another atom", "Short-range repulsion between Pd and another atom"], "about": "The energy of two neutral atoms as they're pushed together, over that of the separate atoms in the same method. It sets how an ion scatters and slows in plasma etching, sputtering and implantation. Each value is that of the lowest electronic state found with the nuclei at rest. A real collision can be too fast to stay in that state, and can eject electrons, and in a solid the neighbours change the last few eV.", "method": "All-electron calculations in PySCF, spin-unrestricted, with scalar relativity (spin-free X2C), Gaussian nuclei, density fitting and no spin–orbit coupling. The basis is Dyall's uncontracted all-electron triple-zeta one, to which we added even-tempered diffuse functions, and d and f functions in its gaps. It has no counterpoise correction. Of the functionals, r²SCAN is the main one, and only ωB97M-V has a term for dispersion.", "search": "At each distance r²SCAN searched the spins and the numbers of filled σ, π, δ and φ orbitals, in the like double-zeta basis, with real orbitals and the symmetry C2v. It moved one electron at a time, tried the neighbouring distances' configurations and orbitals, and tried opposite spins on the two atoms. The other methods ranked up to twelve of its configurations within 2 eV of its lowest, in that basis. Its own lowest few and each of theirs were then run in the triple-zeta basis, where each method gives its lowest. They all start from r²SCAN's orbitals, so they can miss a state that it puts higher or lacks, as where Hartree–Fock would part the two spins further, or slide into another of the same symmetry. No solution's stability was tested, so one may be a saddle point, and too high. For each free atom, up to eight within 2 eV were run in every method. A d-block atom was also run from every high-spin filling of its s and d orbitals, and of their hybrids. Under about 100 eV, Hartree–Fock then made a like search of its own for the pair, and gives the lower of its two results. MP2 and CCSD(T) weren't run on that search's states.", "correlated_methods": "CCSD(T) is unrestricted MP2 in the triple-zeta basis, plus the difference between CCSD(T) and MP2 in the double-zeta one, without its highest empty orbitals. For the pair it's the lowest over the configurations that are lowest in r²SCAN, ωB97M-V or MP2. A run with an amplitude over 0.6 has broken down, and isn't counted, for the pair or for an atom. CCSD(T) also needs the same Hartree–Fock determinant in both bases. So under 100 eV it isn't given where a jump in the difference between their MP2 correlation energies suggests otherwise, as at about 0.2% of points. MP2 and CCSD(T) correlate the outer 34 of the 52 electrons, and are given only at distances where a gap still lies between those and the rest. In MP2 tests of four heavy pairs that freeze shallow shells, that raised the repulsion by up to 4% at 20 to 110 eV, and by up to 16% at a few eV.", "formulas": "ZBL, Kr–C and Molière aren't calculations of this pair. They're the general screened Coulomb formulas that simulators of sputtering and implantation use, with the last two on Firsov's screening length, as in SDTrimSP's manual (Mutzke et al., report IPP 2019-02).", "numerical_checks": "A sample of 89 pairs was searched again, about twice as widely. Atoms with open d shells are the hardest to search, and there is one such atom in 39 of those pairs, and two in 14. Of the sample's 1845 distances, the second search was over 0.05 eV lower at 5 (at worst by 0.08 eV, for Mg–La at 2.2 Å, or 4% of its energy of 2.11 eV), and the first at 4 (at worst by 0.12 eV, for Br–Zr at 2 Å, or 7.1% of its energy of -1.67 eV). At 24 test geometries of 12 pairs, a much finer grid, exact integrals on the same density, and dropping fewer nearly dependent functions each moved r²SCAN's repulsion by at most 0.004 eV, and at most 0.7%.", "lab_check": "This sort of pair hasn't been checked against measurements, which we have only for pairs of noble gases. Pairs of noble gases missed our check against 26 curves of 14 pairs, which were fitted to the scattering of fast beams between 1954 and 1974, and mostly come from one review (Leonas, Sov. Phys. Usp. 15, 266 (1973)). At the middles of those curves, from 0.4 to 78 eV, r²SCAN's closest approach is off by a mean 5.4% (the mark was 5%, the signed mean is +3.7% and the worst 13%), CCSD(T)'s by 5.4% and the ZBL formula's by 9.7%. In its changes between pairs, of a mean 0.61 Å, r²SCAN is off by 21% (the mark was a third), with the right sign in 219 of the 222 over 0.1 Å.", "free_atoms_in_r²SCAN": {"C": {"spin": 2, "highest_filled_level_eV": -6.57}, "Pd": {"spin": 0, "highest_filled_level_eV": -4.03, "spin_in_other_methods": {"Hartree–Fock": 2}}}, "energies_eV": [{"distance_Å": 0.15, "r²SCAN": 9087.8, "LDA": 9080.5, "PBE0": 9086.3, "ωB97M-V": 9088.6, "Hartree–Fock": 9089.5, "MP2": 9087.4, "CCSD(T)": 9087.7, "ZBL": 9279.7, "Kr–C": 9133.5, "Molière": 8764.0}, {"distance_Å": 0.2, "r²SCAN": 5359.3, "LDA": 5351.3, "PBE0": 5359.1, "ωB97M-V": 5361.1, "Hartree–Fock": 5367.1, "MP2": 5362.4, "CCSD(T)": 5363.1, "ZBL": 5344.2, "Kr–C": 5278.7, "Molière": 5105.5}, {"distance_Å": 0.25, "r²SCAN": 3377.4, "LDA": 3370.7, "PBE0": 3377.1, "ωB97M-V": 3378.8, "Hartree–Fock": 3382.8, "MP2": 3379.0, "CCSD(T)": 3379.5, "ZBL": 3341.9, "Kr–C": 3327.7, "Molière": 3272.9}, {"distance_Å": 0.3, "r²SCAN": 2210.1, "LDA": 2204.8, "PBE0": 2209.9, "ωB97M-V": 2211.2, "Hartree–Fock": 2213.7, "MP2": 2210.3, "CCSD(T)": 2210.7, "ZBL": 2208.7, "Kr–C": 2219.0, "Molière": 2238.6}, {"distance_Å": 0.35, "r²SCAN": 1501.2, "LDA": 1496.5, "PBE0": 1501.1, "ωB97M-V": 1502.3, "Hartree–Fock": 1503.8, "MP2": 1501.1, "CCSD(T)": 1501.3, "ZBL": 1520.6, "Kr–C": 1539.4, "Molière": 1603.1}, {"distance_Å": 0.4, "r²SCAN": 1057.8, "LDA": 1053.6, "PBE0": 1057.8, "ωB97M-V": 1059.0, "Hartree–Fock": 1059.9, "MP2": 1057.8, "CCSD(T)": 1057.9, "ZBL": 1080.7, "Kr–C": 1100.3, "Molière": 1186.7}, {"distance_Å": 0.45, "r²SCAN": 770.2, "LDA": 766.2, "PBE0": 770.2, "ωB97M-V": 771.4, "Hartree–Fock": 772.0, "MP2": 770.3, "CCSD(T)": 770.3, "ZBL": 788.2, "Kr–C": 805.2, "Molière": 900.2}, {"distance_Å": 0.5, "r²SCAN": 574.6, "LDA": 570.9, "PBE0": 574.7, "ωB97M-V": 575.8, "Hartree–Fock": 576.4, "MP2": 575.0, "CCSD(T)": 574.9, "ZBL": 587.2, "Kr–C": 600.9, "Molière": 695.5}, {"distance_Å": 0.6, "r²SCAN": 325.6, "LDA": 322.5, "PBE0": 325.7, "ωB97M-V": 326.8, "Hartree–Fock": 327.8, "MP2": 326.1, "CCSD(T)": 326.2, "ZBL": 342.8, "Kr–C": 350.7, "Molière": 431.7}, {"distance_Å": 0.7, "r²SCAN": 179.5, "LDA": 176.9, "PBE0": 179.5, "ωB97M-V": 180.2, "Hartree–Fock": 181.3, "MP2": 179.5, "CCSD(T)": 179.6, "ZBL": 210.7, "Kr–C": 215.2, "Molière": 277.6}, {"distance_Å": 0.8, "r²SCAN": 98.42, "LDA": 96.29, "PBE0": 98.45, "ωB97M-V": 99.02, "Hartree–Fock": 100.1, "MP2": 98.35, "CCSD(T)": 98.43, "ZBL": 134.6, "Kr–C": 137.1, "Molière": 182.8}, {"distance_Å": 0.9, "r²SCAN": 53.9, "LDA": 52.03, "PBE0": 54.0, "ωB97M-V": 54.45, "Hartree–Fock": 55.77, "MP2": 53.77, "CCSD(T)": 53.92, "ZBL": 88.53, "Kr–C": 90.02, "Molière": 122.5}, {"distance_Å": 1.0, "r²SCAN": 29.03, "LDA": 27.28, "PBE0": 29.21, "ωB97M-V": 29.61, "Hartree–Fock": 31.33, "MP2": 28.81, "CCSD(T)": 29.09, "ZBL": 59.64, "Kr–C": 60.49, "Molière": 83.11}, {"distance_Å": 1.1, "r²SCAN": 14.78, "LDA": 13.08, "PBE0": 15.05, "ωB97M-V": 15.43, "Hartree–Fock": 17.55, "MP2": 14.4, "CCSD(T)": 14.87, "ZBL": 40.98, "Kr–C": 41.4, "Molière": 56.99}, {"distance_Å": 1.2, "r²SCAN": 6.423, "LDA": 4.747, "PBE0": 6.793, "ωB97M-V": 7.196, "Hartree–Fock": 9.629, "MP2": 5.8, "CCSD(T)": 6.542, "ZBL": 28.64, "Kr–C": 28.75, "Molière": 39.41}, {"distance_Å": 1.3, "r²SCAN": 1.494, "LDA": -0.146, "PBE0": 1.965, "ωB97M-V": 2.404, "Hartree–Fock": 5.038, "MP2": 0.596, "CCSD(T)": 1.626, "ZBL": 20.33, "Kr–C": 20.2, "Molière": 27.44}, {"distance_Å": 1.4, "r²SCAN": -1.347, "LDA": -2.936, "PBE0": -0.792, "ωB97M-V": -0.32, "Hartree–Fock": 2.405, "MP2": -2.436, "CCSD(T)": -1.224, "ZBL": 14.63, "Kr–C": 14.32, "Molière": 19.22}, {"distance_Å": 1.5, "r²SCAN": -2.879, "LDA": -4.408, "PBE0": -2.265, "ωB97M-V": -1.778, "Hartree–Fock": 0.914, "MP2": -3.919, "CCSD(T)": -2.781, "ZBL": 10.66, "Kr–C": 10.23, "Molière": 13.54}], "closest_approach": {"about": "The turning point of a head-on collision with that energy in the centre-of-mass frame, by interpolating each method's energies.", "values": [{"energy_eV": 1, "distance_Å": {"r²SCAN": 1.314, "LDA": 1.271, "PBE0": 1.329, "ωB97M-V": 1.344, "Hartree–Fock": 1.492, "MP2": 1.29, "CCSD(T)": 1.318, "ZBL": 2.38, "Kr–C": 2.233, "Molière": 2.277}, "formulas'_errors_in_%_of_r²SCAN's_distance": {"ZBL": 81.1, "Kr–C": 69.9, "Molière": 73.3}, "of_the_methods_but_Hartree–Fock": {"spread_in_%_of_r²SCAN's_distance": 5.6, "against_ZBL": "all stop the atoms closer together"}}, {"energy_eV": 3, "distance_Å": {"r²SCAN": 1.263, "LDA": 1.23, "PBE0": 1.273, "ωB97M-V": 1.284, "Hartree–Fock": 1.372, "MP2": 1.247, "CCSD(T)": 1.266, "ZBL": 1.941, "Kr–C": 1.879, "Molière": 1.943}, "formulas'_errors_in_%_of_r²SCAN's_distance": {"ZBL": 53.7, "Kr–C": 48.8, "Molière": 53.8}, "of_the_methods_but_Hartree–Fock": {"spread_in_%_of_r²SCAN's_distance": 4.3, "against_ZBL": "all stop the atoms closer together"}}, {"energy_eV": 10, "distance_Å": {"r²SCAN": 1.151, "LDA": 1.131, "PBE0": 1.155, "ωB97M-V": 1.16, "Hartree–Fock": 1.194, "MP2": 1.145, "CCSD(T)": 1.152, "ZBL": 1.521, "Kr–C": 1.507, "Molière": 1.587}, "formulas'_errors_in_%_of_r²SCAN's_distance": {"ZBL": 32.2, "Kr–C": 31.0, "Molière": 38.0}, "of_the_methods_but_Hartree–Fock": {"spread_in_%_of_r²SCAN's_distance": 2.5, "against_ZBL": "all stop the atoms closer together"}}, {"energy_eV": 30, "distance_Å": {"r²SCAN": 0.995, "LDA": 0.986, "PBE0": 0.996, "ωB97M-V": 0.998, "Hartree–Fock": 1.008, "MP2": 0.994, "CCSD(T)": 0.995, "ZBL": 1.187, "Kr–C": 1.188, "Molière": 1.275}, "formulas'_errors_in_%_of_r²SCAN's_distance": {"ZBL": 19.3, "Kr–C": 19.4, "Molière": 28.2}, "of_the_methods_but_Hartree–Fock": {"spread_in_%_of_r²SCAN's_distance": 1.2, "against_ZBL": "all stop the atoms closer together"}}, {"energy_eV": 100, "distance_Å": {"r²SCAN": 0.797, "LDA": 0.794, "PBE0": 0.797, "ωB97M-V": 0.798, "Hartree–Fock": 0.8, "MP2": 0.797, "CCSD(T)": 0.797, "ZBL": 0.87, "Kr–C": 0.874, "Molière": 0.952}, "formulas'_errors_in_%_of_r²SCAN's_distance": {"ZBL": 9.1, "Kr–C": 9.7, "Molière": 19.4}, "of_the_methods_but_Hartree–Fock": {"spread_in_%_of_r²SCAN's_distance": 0.6, "against_ZBL": "all stop the atoms closer together"}}, {"energy_eV": 300, "distance_Å": {"r²SCAN": 0.614, "LDA": 0.612, "PBE0": 0.614, "ωB97M-V": 0.615, "Hartree–Fock": 0.615, "MP2": 0.614, "CCSD(T)": 0.614, "ZBL": 0.626, "Kr–C": 0.631, "Molière": 0.682}, "formulas'_errors_in_%_of_r²SCAN's_distance": {"ZBL": 2.0, "Kr–C": 2.8, "Molière": 11.1}, "of_the_methods_but_Hartree–Fock": {"spread_in_%_of_r²SCAN's_distance": 0.4, "against_ZBL": "all stop the atoms closer together"}}, {"energy_eV": 1000, "distance_Å": {"r²SCAN": 0.4085, "LDA": 0.4079, "PBE0": 0.4085, "ωB97M-V": 0.4087, "Hartree–Fock": 0.4088, "MP2": 0.4085, "CCSD(T)": 0.4085, "ZBL": 0.412, "Kr–C": 0.4149, "Molière": 0.4305}, "formulas'_errors_in_%_of_r²SCAN's_distance": {"ZBL": 0.8, "Kr–C": 1.6, "Molière": 5.4}, "of_the_methods_but_Hartree–Fock": {"spread_in_%_of_r²SCAN's_distance": 0.2, "against_ZBL": "all stop the atoms closer together"}}, {"energy_eV": 3000, "distance_Å": {"r²SCAN": 0.2636, "LDA": 0.2633, "PBE0": 0.2636, "ωB97M-V": 0.2636, "Hartree–Fock": 0.2638, "MP2": 0.2636, "CCSD(T)": 0.2636, "ZBL": 0.2625, "Kr–C": 0.2623, "Molière": 0.2608}, "formulas'_errors_in_%_of_r²SCAN's_distance": {"ZBL": -0.4, "Kr–C": -0.5, "Molière": -1.0}, "of_the_methods_but_Hartree–Fock": {"spread_in_%_of_r²SCAN's_distance": 0.1, "against_ZBL": "all stop the atoms farther apart"}}]}, "momentum_transfer_cross_section": {"about": "The classical scattering integral of 1 − cos θ over the impact area, at that energy in the centre-of-mass frame, by our own quadrature. A calculated curve counts only where it's positive, so the pair's attraction is left out. The nuclear stopping is the energy that the moving atom loses to one at rest, integrated over the impact area, and so is that area times half its loss in a head-on collision. It's for the elements' mean masses, and leaves out electronic stopping.", "values": [{"energy_eV": 100, "area_Å²": {"r²SCAN": 2.33, "LDA": 2.3, "PBE0": 2.32, "ωB97M-V": 2.33, "MP2": 2.33, "CCSD(T)": 2.33, "ZBL": 2.9, "Kr–C": 2.93, "Molière": 3.45}, "formulas'_errors_in_%_of_r²SCAN's_area": {"ZBL": 24.8, "Kr–C": 26.0, "Molière": 48.3}, "nuclear_stopping": {"C on Pd": {"energy_in_the_laboratory_eV": 111, "eV_Å²": {"r²SCAN": 47.2, "ZBL": 58.9}}, "Pd on C": {"energy_in_the_laboratory_eV": 986, "eV_Å²": {"r²SCAN": 418.0, "ZBL": 522.0}}}}, {"energy_eV": 300, "area_Å²": {"r²SCAN": 1.44, "LDA": 1.43, "PBE0": 1.44, "ωB97M-V": 1.44, "MP2": 1.44, "CCSD(T)": 1.44, "ZBL": 1.56, "Kr–C": 1.59, "Molière": 1.88}, "formulas'_errors_in_%_of_r²SCAN's_area": {"ZBL": 8.6, "Kr–C": 10.1, "Molière": 30.4}, "nuclear_stopping": {"C on Pd": {"energy_in_the_laboratory_eV": 334, "eV_Å²": {"r²SCAN": 87.6, "ZBL": 95.2}}, "Pd on C": {"energy_in_the_laboratory_eV": 2958, "eV_Å²": {"r²SCAN": 776.0, "ZBL": 844.0}}}}, {"energy_eV": 1000, "area_Å²": {"r²SCAN": 0.707, "LDA": 0.704, "PBE0": 0.707, "ωB97M-V": 0.707, "MP2": 0.707, "CCSD(T)": 0.707, "ZBL": 0.713, "Kr–C": 0.725, "Molière": 0.815}, "formulas'_errors_in_%_of_r²SCAN's_area": {"ZBL": 1.0, "Kr–C": 2.6, "Molière": 15.4}, "nuclear_stopping": {"C on Pd": {"energy_in_the_laboratory_eV": 1113, "eV_Å²": {"r²SCAN": 143.0, "ZBL": 145.0}}, "Pd on C": {"energy_in_the_laboratory_eV": 9860, "eV_Å²": {"r²SCAN": 1270.0, "ZBL": 1280.0}}}}, {"energy_eV": 3000, "area_Å²": {"r²SCAN": 0.31, "LDA": 0.31, "PBE0": 0.31, "ωB97M-V": 0.31, "MP2": 0.31, "CCSD(T)": 0.31, "ZBL": 0.31, "Kr–C": 0.312, "Molière": 0.323}, "formulas'_errors_in_%_of_r²SCAN's_area": {"ZBL": -0.1, "Kr–C": 0.7, "Molière": 4.1}, "nuclear_stopping": {"C on Pd": {"energy_in_the_laboratory_eV": 3339, "eV_Å²": {"r²SCAN": 189.0, "ZBL": 189.0}}, "Pd on C": {"energy_in_the_laboratory_eV": 29581, "eV_Å²": {"r²SCAN": 1670.0, "ZBL": 1670.0}}}}]}, "electronic_states": {"about": "In r²SCAN. The screening is the energy as a share of the bare nuclei's repulsion. The spin is the excess of electrons with one spin over those with the other, or 2S. Where S² is well over S(S + 1), the determinant mixes several spin states, and its spin needn't be the true ground state's. Other methods' spins are given where their lowest configuration's differs. A dipole is positive if the second atom's end is. The next configuration's energy is over the lowest's, and is given only where one that was run lies within 1 eV. It has to differ in its numbers of σ, π, δ or φ electrons, or of doubly filled orbitals.", "values": [{"distance_Å": 0.15, "screening": 0.343, "electrons": "22 σ, 22 π, 8 δ", "spin": 2, "S²": 2.02, "highest_filled_level_eV": -6.05, "dipole_D": -0.84, "starts_tried": 10}, {"distance_Å": 0.2, "screening": 0.27, "electrons": "23 σ, 21 π, 8 δ", "spin": 2, "S²": 2.01, "highest_filled_level_eV": -4.23, "dipole_D": -0.71, "next_configuration_eV": 0.28, "starts_tried": 11}, {"distance_Å": 0.25, "screening": 0.212, "electrons": "23 σ, 21 π, 8 δ", "spin": 2, "S²": 2.0, "highest_filled_level_eV": -4.19, "dipole_D": -0.4, "next_configuration_eV": 0.32, "starts_tried": 11}, {"distance_Å": 0.3, "screening": 0.167, "electrons": "22 σ, 22 π, 8 δ", "spin": 2, "S²": 2.01, "highest_filled_level_eV": -4.23, "dipole_D": 1.89, "next_configuration_eV": 0.04, "starts_tried": 11}, {"distance_Å": 0.35, "screening": 0.132, "electrons": "22 σ, 22 π, 8 δ", "spin": 2, "S²": 2.03, "highest_filled_level_eV": -4.41, "dipole_D": 1.21, "next_configuration_eV": 0.53, "starts_tried": 11}, {"distance_Å": 0.4, "screening": 0.106, "electrons": "22 σ, 22 π, 8 δ", "spin": 2, "S²": 2.05, "highest_filled_level_eV": -4.56, "dipole_D": 0.52, "next_configuration_eV": 0.98, "starts_tried": 11}, {"distance_Å": 0.45, "screening": 0.0872, "electrons": "22 σ, 22 π, 8 δ", "spin": 2, "S²": 2.05, "highest_filled_level_eV": -4.64, "dipole_D": 0.0, "starts_tried": 12}, {"distance_Å": 0.5, "screening": 0.0723, "electrons": "22 σ, 22 π, 8 δ", "spin": 2, "S²": 2.05, "highest_filled_level_eV": -4.59, "dipole_D": -0.24, "next_configuration_eV": 0.76, "starts_tried": 13}, {"distance_Å": 0.6, "screening": 0.0492, "electrons": "23 σ, 21 π, 8 δ", "spin": 2, "S²": 2.0, "highest_filled_level_eV": -3.47, "dipole_D": -2.08, "spin_in_other_methods": {"LDA": 0, "ωB97M-V": 0, "CCSD(T)": 0}, "next_configuration_eV": 0.29, "starts_tried": 14}, {"distance_Å": 0.7, "screening": 0.0316, "electrons": "24 σ, 20 π, 8 δ", "spin": 0, "S²": 0.0, "highest_filled_level_eV": -3.92, "dipole_D": -4.57, "spin_in_other_methods": {"Hartree–Fock": 2}, "next_configuration_eV": 0.59, "starts_tried": 8}, {"distance_Å": 0.8, "screening": 0.0198, "electrons": "24 σ, 20 π, 8 δ", "spin": 0, "S²": 0.0, "highest_filled_level_eV": -4.02, "dipole_D": -4.08, "next_configuration_eV": 0.68, "starts_tried": 7}, {"distance_Å": 0.9, "screening": 0.0122, "electrons": "24 σ, 20 π, 8 δ", "spin": 0, "S²": 0.0, "highest_filled_level_eV": -4.16, "dipole_D": -3.54, "next_configuration_eV": 0.71, "starts_tried": 7}, {"distance_Å": 1.0, "screening": 0.00731, "electrons": "24 σ, 20 π, 8 δ", "spin": 0, "S²": 0.0, "highest_filled_level_eV": -4.34, "dipole_D": -2.9, "next_configuration_eV": 0.68, "starts_tried": 7}, {"distance_Å": 1.1, "screening": 0.00409, "electrons": "24 σ, 20 π, 8 δ", "spin": 0, "S²": 0.0, "highest_filled_level_eV": -4.54, "dipole_D": -2.2, "spin_in_other_methods": {"Hartree–Fock": 2}, "next_configuration_eV": 0.6, "starts_tried": 7}, {"distance_Å": 1.2, "screening": 0.00194, "electrons": "24 σ, 20 π, 8 δ", "spin": 0, "S²": 0.0, "highest_filled_level_eV": -4.73, "dipole_D": -1.48, "spin_in_other_methods": {"Hartree–Fock": 2}, "next_configuration_eV": 0.49, "starts_tried": 7}, {"distance_Å": 1.3, "screening": 0.000489, "electrons": "24 σ, 20 π, 8 δ", "spin": 0, "S²": 0.0, "highest_filled_level_eV": -4.89, "dipole_D": -0.77, "spin_in_other_methods": {"Hartree–Fock": 2}, "next_configuration_eV": 0.38, "starts_tried": 11}, {"distance_Å": 1.4, "screening": -0.000474, "electrons": "24 σ, 20 π, 8 δ", "spin": 0, "S²": 0.0, "highest_filled_level_eV": -4.99, "dipole_D": -0.1, "spin_in_other_methods": {"Hartree–Fock": 2}, "next_configuration_eV": 0.27, "starts_tried": 11}, {"distance_Å": 1.5, "screening": -0.00109, "electrons": "24 σ, 20 π, 8 δ", "spin": 0, "S²": 0.0, "highest_filled_level_eV": -5.05, "dipole_D": 0.51, "spin_in_other_methods": {"Hartree–Fock": 2}, "next_configuration_eV": 0.17, "starts_tried": 12}]}, "convergence_with_the_basis": [{"distance_Å": 0.25, "r²SCAN_eV": {"double_zeta": 3385.7, "triple_zeta": 3377.4, "quadruple_zeta": 3376.4}, "triple_over_quadruple_in_%": 0.0}, {"distance_Å": 0.6, "r²SCAN_eV": {"double_zeta": 329.8, "triple_zeta": 325.6, "quadruple_zeta": 324.9}, "triple_over_quadruple_in_%": 0.2}, {"distance_Å": 1.0, "r²SCAN_eV": {"double_zeta": 30.42, "triple_zeta": 29.03, "quadruple_zeta": 28.89}, "triple_over_quadruple_in_%": 0.5}, {"distance_Å": 1.3, "r²SCAN_eV": {"double_zeta": 1.994, "triple_zeta": 1.494, "quadruple_zeta": 1.447}, "triple_over_quadruple_in_%": 3.3}], "against_VASP": {"about": "How close VASP's PAW files can come. These are other runs than those above: r²SCAN without spin and with Fermi smearing of 0.3 eV, for the pair and its atoms, so that both codes treat spin and occupations alike. The values are free energies. VASP had its PBE-made files, a cubic box of 11 Å and the stated cutoff. Its error is against PySCF with all electrons, and includes those of its frozen cores, its overlapping spheres, its cutoff and its box, and that of PySCF's basis. The box's reached 3.5% in tests with Cs, at 3 eV. VASP's error is given as a percentage only where the all-electron repulsion is over 3 eV. A null is a run that didn't converge or finish, as VASP's may not where its spheres overlap far.", "values": [{"distance_Å": 0.7, "all_electrons_eV": 178.6, "VASP_eV": {"C and Pd at 400 eV": 128.7, "C and Pd_pv at 400 eV": 192.2, "C_h_GW and Pd_sv_GW at 900 eV": 152.3}, "error_in_%": {"C and Pd at 400 eV": -27.9, "C and Pd_pv at 400 eV": 7.6, "C_h_GW and Pd_sv_GW at 900 eV": -14.7}}, {"distance_Å": 0.8, "all_electrons_eV": 97.53, "VASP_eV": {"C and Pd at 400 eV": 78.75, "C and Pd_pv at 400 eV": 112.3, "C_h_GW and Pd_sv_GW at 900 eV": 87.27}, "error_in_%": {"C and Pd at 400 eV": -19.3, "C and Pd_pv at 400 eV": 15.1, "C_h_GW and Pd_sv_GW at 900 eV": -10.5}}, {"distance_Å": 0.9, "all_electrons_eV": 53.01, "VASP_eV": {"C and Pd at 400 eV": 47.77, "C and Pd_pv at 400 eV": 64.13, "C_h_GW and Pd_sv_GW at 900 eV": 50.02}, "error_in_%": {"C and Pd at 400 eV": -9.9, "C and Pd_pv at 400 eV": 21.0, "C_h_GW and Pd_sv_GW at 900 eV": -5.6}}, {"distance_Å": 1.0, "all_electrons_eV": 28.14, "VASP_eV": {"C and Pd at 400 eV": 27.78, "C and Pd_pv at 400 eV": 35.4, "C_h_GW and Pd_sv_GW at 900 eV": 27.65}, "error_in_%": {"C and Pd at 400 eV": -1.3, "C and Pd_pv at 400 eV": 25.8, "C_h_GW and Pd_sv_GW at 900 eV": -1.7}}, {"distance_Å": 1.1, "all_electrons_eV": 13.87, "VASP_eV": {"C and Pd at 400 eV": 14.77, "C and Pd_pv at 400 eV": 18.21, "C_h_GW and Pd_sv_GW at 900 eV": 13.93}, "error_in_%": {"C and Pd at 400 eV": 6.5, "C and Pd_pv at 400 eV": 31.3, "C_h_GW and Pd_sv_GW at 900 eV": 0.4}}, {"distance_Å": 1.2, "all_electrons_eV": 5.48, "VASP_eV": {"C and Pd at 400 eV": 6.327, "C and Pd_pv at 400 eV": 7.858, "C_h_GW and Pd_sv_GW at 900 eV": 5.565}, "error_in_%": {"C and Pd at 400 eV": 15.5, "C and Pd_pv at 400 eV": 43.4, "C_h_GW and Pd_sv_GW at 900 eV": 1.6}}, {"distance_Å": 1.3, "all_electrons_eV": 0.512, "VASP_eV": {"C and Pd at 400 eV": 0.998, "C and Pd_pv at 400 eV": 1.705, "C_h_GW and Pd_sv_GW at 900 eV": 0.552}}, {"distance_Å": 1.4, "all_electrons_eV": -2.369, "VASP_eV": {"C and Pd at 400 eV": -2.168, "C and Pd_pv at 400 eV": -1.829, "C_h_GW and Pd_sv_GW at 900 eV": -2.358}}, {"distance_Å": 1.5, "all_electrons_eV": -3.941, "VASP_eV": {"C and Pd at 400 eV": -3.885, "C and Pd_pv at 400 eV": -3.722, "C_h_GW and Pd_sv_GW at 900 eV": -3.941}}, {"distance_Å": 1.6, "all_electrons_eV": -4.682, "VASP_eV": {"C and Pd at 400 eV": -4.691, "C and Pd_pv at 400 eV": -4.609, "C_h_GW and Pd_sv_GW at 900 eV": -4.686}}, {"distance_Å": 1.8, "all_electrons_eV": -4.803, "VASP_eV": {"C and Pd at 400 eV": -4.853, "C and Pd_pv at 400 eV": -4.809, "C_h_GW and Pd_sv_GW at 900 eV": -4.807}}, {"distance_Å": 2.0, "all_electrons_eV": -4.141, "VASP_eV": {"C and Pd at 400 eV": -4.195, "C and Pd_pv at 400 eV": -4.154, "C_h_GW and Pd_sv_GW at 900 eV": -4.144}}]}, "run_times": ["a free atom's levels in PySCF, in r²SCAN and then Hartree–Fock, to choose its frozen core, 2 runs (1 atoms): 2 to 4 s each on 16 vCPUs (AMD EPYC).", "all-electron runs of a free atom in PySCF: a search of its configurations in r²SCAN, and then LDA, PBE0, ωB97M-V, Hartree–Fock, MP2 and CCSD(T), 2 runs (1 atoms): 6 to 82 s each on 16 vCPUs (AMD EPYC).", "all-electron runs of the pair at each distance in PySCF: a search of its configurations in r²SCAN, and then LDA, PBE0, ωB97M-V, Hartree–Fock, MP2 and CCSD(T) (2 atoms): 1,306 s on 32 vCPUs (AMD EPYC).", "a search of the pair's configurations, in all-electron Hartree–Fock in PySCF (2 atoms): 328 s on 16 vCPUs (Intel Xeon).", "all-electron runs of a free atom in PySCF, from each high-spin filling of its s and d orbitals: r²SCAN, LDA, PBE0, ωB97M-V, Hartree–Fock, MP2 and CCSD(T) (1 atoms): 130 s on 16 vCPUs (AMD EPYC).", "all-electron r²SCAN single points without spin in PySCF, of the pair and its atoms (2 atoms): 75 s on 16 vCPUs (Intel Xeon)."]}